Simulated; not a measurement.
{"material": "In₀.₀₆₂₅Al₀.₇₅Ga₀.₁₈₇₅N/AlN on AlN(0001)", "family": "junctions of wurtzite nitrides and oxides", "design": {"substrate": "AlN", "face": "0001", "first": "In0.0625Al0.75Ga0.1875N", "second": "AlN"}, "junction": "In₀.₀₆₂₅Al₀.₇₅Ga₀.₁₈₇₅N/AlN on AlN(0001)", "substrate": "AlN", "face": "0001", "method": "VASP. Each layer is strained to the substrate's lattice and relaxed in r²SCAN+rVV10. Its band edges are HSE06's, plus the shift that spin–orbit coupling gives the valence edge in r²SCAN. A superlattice of the two, relaxed in r²SCAN, lines them up. An alloy's conduction edge is the centre of its lowest unfolded valley.", "check_against_measurements": {"summary": "Against ten measured wurtzite junctions, all with GaN or ZnO as one side, changes in the barrier for holes were worse than predicting none. That comes from ScAlN on GaN, which missed a second-hand value (Jin et al., 2020, as quoted by Lonergan et al., 2026) by 0.79 eV. Our DFT code gives the same barrier within 0.01, and the cause is unchecked. Scandium was left out of these rules after that was seen. The other nine missed by 0.07 on average, where their measured barriers average only 0.11 and none is over 0.25, so they miss the bar too. Of four barriers for electrons, two came out at about half the measured value, and one at over twice it. Larger barriers are unchecked, and the gaps weren't scored.", "properties": {"barrier for electrons": {"bar": "missed, with only four measured junctions against the six needed, which were 0.18 eV off on barriers that average 0.33", "least_change_taken_as_resolved": "0.35 eV"}, "barrier for holes": {"bar": "missed, with an error in a change of 0.25 eV, or 0.09 without one junction with scandium, where predicting no change has 0.17 and the bar is half of that", "least_change_taken_as_resolved": "0.35 eV"}}, "failed": {"barrier for holes, counting one junction with scandium, which was then left out of the family": "an error in a change of 0.25 eV, against a bar of 0.09 and 0.17 for predicting no change"}}, "limits": "The atoms are at rest and the interfaces abrupt. Each layer is taken as coherent and uniform, whether or not it could be grown so. This method's gaps are mostly too small, by up to about 0.3 eV in cubic III–V compounds, 0.5 in cubic II–VI ones and 0.9 in ZnO, so it can close a narrow gap that is really open. On this polar face the layers' polarisation gives them fields. The barriers are the steps at the interfaces, without those. An alloy's small cell can split its top valence bands without any strain, which lifts its valence edge. The small cell also mixes the valleys, so the conduction edge can lie 0.3 eV above the cell's lowest level, and is then uncertain by about 0.1. The line-up is the mean over two cuts of the alloy's cell, of which the first is shown.", "definition": "A barrier is the step in energy that a carrier meets in passing from the first layer into the second, as the mean of the superlattice's two interfaces. For electrons it is the second layer's conduction edge less the first's, and for holes the first layer's valence edge less the second's.", "barriers_eV": {"HSE06": {"electrons": 0.754, "holes": 0.436}, "HSE06 with spin–orbit coupling": {"electrons": 0.754, "holes": 0.436}}, "alignment_as_calculated": "of type I, with both carriers in the first layer", "fields_along_0001_in_the_superlattices_layers_MV_per_cm": [-2.8, 3.2], "first_layer": {"material": "In0.0625Al0.75Ga0.1875N", "cell": "one special quasirandom structure of 32 atoms", "unstrained_a_by_Vegards_law_A": 3.144, "mean_strain_in_plane_percent": -1.34, "strain_along_growth_axis_percent": 0.99, "mean_tensile_stress_in_plane_GPa": -6.1, "mean_bond_lengths_A": {"Al–N": 1.884, "Ga–N": 1.937, "In–N": 2.075}, "band_gap_eV": {"HSE06": 4.447, "HSE06 with spin–orbit coupling": 4.446}, "HSE06_valleys_above_conduction_edge_eV": {"Γ": [0.0], "U": [1.22, 1.23, 1.21], "K": [1.44], "M": [2.13, 2.11, 2.08]}, "r2SCAN_splitting_of_top_two_valence_bands_by_strain_and_the_cells_low_symmetry_eV": 0.169, "structure_before_relaxing": {"cell_A": [[6.204, 0.0, 0.0], [-3.102, 5.373, 0.0], [0.0, 0.0, 10.194]], "symbols": ["In", "N", "Al", "N", "Al", "N", "Al", "N", "Al", "N", "Al", "N", "Ga", "N", "Al", "N", "Ga", "N", "Al", "N", "Al", "N", "Al", "N", "Al", "N", "Ga", "N", "Al", "N", "Al", "N"], "positions_A": [[-0.0, 1.791, 1.274], [-0.0, 1.791, 3.186], [1.551, 0.895, 3.823], [1.551, 0.895, 0.637], [-0.0, 1.791, 6.371], [-0.0, 1.791, 8.283], [1.551, 0.895, 8.92], [1.551, 0.895, 5.734], [-1.551, 4.477, 1.274], [-1.551, 4.477, 3.186], [-0.0, 3.582, 3.823], [-0.0, 3.582, 0.637], [-1.551, 4.477, 6.371], [-1.551, 4.477, 8.283], [-0.0, 3.582, 8.92], [-0.0, 3.582, 5.734], [3.102, 1.791, 1.274], [3.102, 1.791, 3.186], [4.653, 0.895, 3.823], [4.653, 0.895, 0.637], [3.102, 1.791, 6.371], [3.102, 1.791, 8.283], [4.653, 0.895, 8.92], [4.653, 0.895, 5.734], [1.551, 4.477, 1.274], [1.551, 4.477, 3.186], [3.102, 3.582, 3.823], [3.102, 3.582, 0.637], [1.551, 4.477, 6.371], [1.551, 4.477, 8.283], [3.102, 3.582, 8.92], [3.102, 3.582, 5.734]]}, "structure_after_relaxing": {"cell_A": [[6.204, 0.0, 0.0], [-3.102, 5.373, 0.0], [0.0, 0.0, 10.212]], "symbols": ["In", "N", "Al", "N", "Al", "N", "Al", "N", "Al", "N", "Al", "N", "Ga", "N", "Al", "N", "Ga", "N", "Al", "N", "Al", "N", "Al", "N", "Al", "N", "Ga", "N", "Al", "N", "Al", "N"], "positions_A": [[-0.004, 1.786, 1.32], [-0.003, 1.788, 3.429], [1.565, 0.882, 3.882], [1.634, 0.81, 0.537], [0.001, 1.795, 6.369], [0.001, 1.796, 8.286], [1.562, 0.895, 8.883], [1.563, 0.926, 5.767], [-1.536, 4.483, 1.243], [-1.512, 4.501, 3.17], [0.003, 3.604, 3.867], [0.002, 3.71, 0.563], [-1.553, 4.474, 6.402], [-1.558, 4.471, 8.337], [0.006, 3.594, 8.898], [0.035, 3.579, 5.755], [3.104, 1.776, 1.258], [3.104, 1.744, 3.227], [4.638, 0.879, 3.892], [4.568, 0.805, 0.524], [3.103, 1.794, 6.393], [3.102, 1.805, 8.282], [4.643, 0.888, 8.869], [4.643, 0.888, 5.788], [1.537, 4.484, 1.245], [1.511, 4.505, 3.165], [3.099, 3.588, 3.818], [3.1, 3.62, 0.635], [1.551, 4.477, 6.395], [1.559, 4.47, 8.278], [3.096, 3.583, 8.928], [3.067, 3.565, 5.771]]}}, "second_layer": {"material": "AlN", "cell": "four atoms", "unstrained_a_by_Vegards_law_A": 3.102, "mean_strain_in_plane_percent": 0.0, "strain_along_growth_axis_percent": 0.0, "mean_tensile_stress_in_plane_GPa": 0.0, "mean_bond_lengths_A": {"Al–N": 1.888}, "band_gap_eV": {"HSE06": 5.637, "HSE06 with spin–orbit coupling": 5.636}, "HSE06_valleys_above_conduction_edge_eV": {"Γ": [-0.0], "U": [0.67, 0.67, 0.67], "K": [0.71], "M": [1.55, 1.55, 1.55]}, "r2SCAN_splitting_of_top_two_valence_bands_eV": 0.223, "structure_before_relaxing": {"cell_A": [[3.102, 0.0, 0.0], [-1.551, 2.686, 0.0], [0.0, 0.0, 4.97]], "symbols": ["Al", "N", "Al", "N"], "positions_A": [[-0.0, 1.791, 1.242], [-0.0, 1.791, 3.106], [1.551, 0.895, 3.728], [1.551, 0.895, 0.621]]}, "structure_after_relaxing": {"cell_A": [[3.102, 0.0, 0.0], [-1.551, 2.686, 0.0], [0.0, 0.0, 4.97]], "symbols": ["Al", "N", "Al", "N"], "positions_A": [[0.0, 1.791, 1.226], [-0.0, 1.791, 3.123], [1.551, 0.895, 3.711], [1.551, 0.895, 0.638]]}}, "superlattice_before_relaxing": {"cell_A": [[6.204, 0.0, 0.0], [-3.102, 5.373, 0.0], [0.0, 0.0, 30.228]], "symbols": ["In", "N", "Al", "N", "Al", "N", "Al", "N", "Al", "N", "Al", "N", "Ga", "N", "Al", "N", "Ga", "N", "Al", "N", "Al", "N", "Al", "N", "Al", "N", "Ga", "N", "Al", "N", "Al", "N", "In", "N", "Al", "N", "Al", "N", "Al", "N", "Ga", "N", "Al", "N", "Al", "N", "Ga", "N", "Al", "N", "Al", "N", "Al", "N", "Al", "N", "Al", "N", "Al", "N", "Al", "N", "Al", "N", "Al", "N", "Al", "N", "Al", "N", "Al", "N", "Al", "N", "Al", "N", "Al", "N", "Al", "N", "Al", "N", "Al", "N", "Al", "N", "Al", "N", "Al", "N", "Al", "N", "Al", "N", "Al", "N"], "positions_A": [[-0.004, 1.786, 1.32], [-0.003, 1.788, 3.429], [1.565, 0.882, 3.882], [1.634, 0.81, 0.537], [0.001, 1.795, 6.369], [0.001, 1.796, 8.286], [1.562, 0.895, 8.883], [1.563, 0.926, 5.767], [-1.536, 4.483, 1.243], [-1.512, 4.501, 3.17], [0.003, 3.604, 3.867], [0.002, 3.71, 0.563], [-1.553, 4.474, 6.402], [-1.558, 4.471, 8.337], [0.006, 3.594, 8.898], [0.035, 3.579, 5.755], [3.104, 1.776, 1.258], [3.104, 1.744, 3.227], [4.638, 0.879, 3.892], [4.568, 0.805, 0.524], [3.103, 1.794, 6.393], [3.102, 1.805, 8.282], [4.643, 0.888, 8.869], [4.643, 0.888, 5.788], [1.537, 4.484, 1.245], [1.511, 4.505, 3.165], [3.099, 3.588, 3.818], [3.1, 3.62, 0.635], [1.551, 4.477, 6.395], [1.559, 4.47, 8.278], [3.096, 3.583, 8.928], [3.067, 3.565, 5.771], [-0.004, 1.786, 11.531], [-0.003, 1.788, 13.64], [1.565, 0.882, 14.094], [1.634, 0.81, 10.749], [-1.536, 4.483, 11.455], [-1.512, 4.501, 13.382], [0.003, 3.604, 14.079], [0.002, 3.71, 10.775], [3.104, 1.776, 11.469], [3.104, 1.744, 13.438], [4.638, 0.879, 14.103], [4.568, 0.805, 10.736], [1.537, 4.484, 11.457], [1.511, 4.505, 13.376], [3.099, 3.588, 14.03], [3.1, 3.62, 10.847], [-0.0, 1.791, 16.543], [-0.0, 1.791, 18.441], [1.551, 0.895, 19.029], [1.551, 0.895, 15.955], [-0.0, 1.791, 21.514], [-0.0, 1.791, 23.411], [1.551, 0.895, 23.999], [1.551, 0.895, 20.926], [-0.0, 1.791, 26.484], [-0.0, 1.791, 28.381], [1.551, 0.895, 28.969], [1.551, 0.895, 25.896], [-1.551, 4.477, 16.543], [-1.551, 4.477, 18.441], [-0.0, 3.582, 19.029], [-0.0, 3.582, 15.955], [-1.551, 4.477, 21.514], [-1.551, 4.477, 23.411], [-0.0, 3.582, 23.999], [-0.0, 3.582, 20.926], [-1.551, 4.477, 26.484], [-1.551, 4.477, 28.381], [-0.0, 3.582, 28.969], [-0.0, 3.582, 25.896], [3.102, 1.791, 16.543], [3.102, 1.791, 18.441], [4.653, 0.895, 19.029], [4.653, 0.895, 15.955], [3.102, 1.791, 21.514], [3.102, 1.791, 23.411], [4.653, 0.895, 23.999], [4.653, 0.895, 20.926], [3.102, 1.791, 26.484], [3.102, 1.791, 28.381], [4.653, 0.895, 28.969], [4.653, 0.895, 25.896], [1.551, 4.477, 16.543], [1.551, 4.477, 18.441], [3.102, 3.582, 19.029], [3.102, 3.582, 15.955], [1.551, 4.477, 21.514], [1.551, 4.477, 23.411], [3.102, 3.582, 23.999], [3.102, 3.582, 20.926], [1.551, 4.477, 26.484], [1.551, 4.477, 28.381], [3.102, 3.582, 28.969], [3.102, 3.582, 25.896]]}, "superlattice_after_relaxing": {"cell_A": [[6.204, 0.0, 0.0], [-3.102, 5.373, 0.0], [0.0, 0.0, 30.228]], "symbols": ["In", "N", "Al", "N", "Al", "N", "Al", "N", "Al", "N", "Al", "N", "Ga", "N", "Al", "N", "Ga", "N", "Al", "N", "Al", "N", "Al", "N", "Al", "N", "Ga", "N", "Al", "N", "Al", "N", "In", "N", "Al", "N", "Al", "N", "Al", "N", "Ga", "N", "Al", "N", "Al", "N", "Ga", "N", "Al", "N", "Al", "N", "Al", "N", "Al", "N", "Al", "N", "Al", "N", "Al", "N", "Al", "N", "Al", "N", "Al", "N", "Al", "N", "Al", "N", "Al", "N", "Al", "N", "Al", "N", "Al", "N", "Al", "N", "Al", "N", "Al", "N", "Al", "N", "Al", "N", "Al", "N", "Al", "N", "Al", "N"], "positions_A": [[-0.005, 1.787, 1.339], [-0.004, 1.787, 3.451], [1.563, 0.882, 3.899], [1.634, 0.803, 0.572], [0.0, 1.794, 6.377], [0.002, 1.796, 8.295], [1.562, 0.896, 8.881], [1.562, 0.926, 5.784], [-1.54, 4.481, 1.275], [-1.513, 4.5, 3.2], [0.002, 3.602, 3.884], [-0.003, 3.713, 0.598], [-1.553, 4.473, 6.409], [-1.557, 4.471, 8.345], [0.007, 3.595, 8.896], [0.035, 3.578, 5.772], [3.101, 1.777, 1.281], [3.102, 1.743, 3.253], [4.637, 0.878, 3.907], [4.564, 0.803, 0.567], [3.103, 1.793, 6.401], [3.103, 1.805, 8.29], [4.644, 0.889, 8.869], [4.643, 0.887, 5.804], [1.535, 4.481, 1.27], [1.509, 4.503, 3.191], [3.097, 3.587, 3.836], [3.1, 3.621, 0.666], [1.551, 4.476, 6.403], [1.559, 4.47, 8.286], [3.096, 3.583, 8.923], [3.066, 3.564, 5.79], [-0.001, 1.789, 11.52], [0.002, 1.79, 13.632], [1.569, 0.878, 14.073], [1.637, 0.811, 10.746], [-1.535, 4.483, 11.439], [-1.51, 4.501, 13.364], [0.002, 3.608, 14.061], [0.005, 3.712, 10.772], [3.105, 1.779, 11.458], [3.105, 1.747, 13.43], [4.64, 0.879, 14.075], [4.57, 0.806, 10.738], [1.54, 4.483, 11.446], [1.514, 4.502, 13.367], [3.105, 3.591, 14.018], [3.101, 3.621, 10.842], [0.002, 1.792, 16.521], [0.001, 1.792, 18.422], [1.549, 0.898, 19.03], [1.565, 0.885, 15.959], [0.0, 1.791, 21.514], [-0.0, 1.791, 23.4], [1.55, 0.896, 23.993], [1.55, 0.897, 20.918], [-0.001, 1.793, 26.482], [-0.001, 1.795, 28.379], [1.562, 0.885, 28.935], [1.549, 0.897, 25.882], [-1.546, 4.478, 16.565], [-1.55, 4.477, 18.448], [0.001, 3.578, 19.033], [0.001, 3.6, 15.952], [-1.55, 4.478, 21.511], [-1.55, 4.479, 23.398], [-0.0, 3.581, 23.99], [0.0, 3.58, 20.92], [-1.556, 4.474, 26.463], [-1.56, 4.47, 28.346], [-0.002, 3.6, 28.948], [-0.001, 3.58, 25.877], [3.103, 1.788, 16.558], [3.103, 1.792, 18.443], [4.656, 0.898, 19.03], [4.642, 0.885, 15.96], [3.102, 1.79, 21.512], [3.102, 1.789, 23.399], [4.653, 0.896, 23.993], [4.655, 0.897, 20.918], [3.101, 1.797, 26.467], [3.1, 1.803, 28.353], [4.638, 0.885, 28.932], [4.653, 0.897, 25.883], [1.549, 4.478, 16.565], [1.552, 4.476, 18.448], [3.103, 3.581, 19.038], [3.103, 3.585, 15.982], [1.55, 4.478, 21.511], [1.55, 4.479, 23.398], [3.102, 3.582, 23.984], [3.102, 3.582, 20.924], [1.554, 4.473, 26.463], [1.556, 4.47, 28.345], [3.101, 3.586, 28.97], [3.101, 3.582, 25.866]]}, "run_times": ["r²SCAN+rVV10 relaxation of a strained layer in VASP, 2 runs (4 to 32 atoms): 98 to 993 s each on 16 vCPUs (Intel Xeon).", "r²SCAN and HSE06 levels of a strained layer in VASP, 2 runs (4 to 32 atoms): 66 to 1,039 s each on 16 vCPUs (AMD EPYC, Intel Xeon).", "r²SCAN levels of a strained layer, without and with spin–orbit coupling, in VASP, 2 runs (4 to 32 atoms): 37 to 619 s each on 16 vCPUs (AMD EPYC, Intel Xeon).", "r²SCAN relaxation of the superlattice in VASP, 2 runs (96 atoms): 709 to 902 s each on 60 vCPUs (Intel Xeon)."]}